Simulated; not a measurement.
{"formula": "LaFeC2", "space_group": "Cc", "property": "magnetic ground state among collinear orders", "method": {"name": "r²SCAN", "program": "dft", "known_error": "On metals of V to Ni other than oxides and halides in our tests, it told rightly whether a magnet has a net moment or is an antiferromagnet in 82 of 96, made strong magnets' net moments 14% too large on average, and gave moments to 13 of 22 that have no magnetic order. Its competing phases and elements may have used any of our builds. Put on one zero, their energies agreed within 0.13 meV per atom in nine of ten, but about one magnetic run in fifty ended in another state."}, "notes": ["The moments are spins alone, and a site's is that within a sphere whose radius is about 0.4 of its atom's shortest bond.", "r²SCAN puts the magnetic metals Cr, Fe and Co too low in energy beside many of their compounds, so one that has been made can seem unstable, most of all where that element is among its competing phases.", "Plain r²SCAN's moments in the antiferromagnetic metals that we tested were about right where the measured ones are large, but 1 to 2 μB too high where those are about 2 μB or less. Plain r²SCAN also gives moments, small or large, to many metals that have no magnetic order."], "caution": "Some of these results are doubtful; see the notes after them.", "structure": {"cell": {"a": 5.508, "b": 5.514, "c": 7.532, "beta": 102.38}, "sites": [["La", "4a", 0, 0.0785, 0], ["Fe", "4a", 0.0445, 0.4372, 0.7048], ["C", "4a", 0.3261, 0.184, 0.7823], ["C", "4a", 0.473, 0.0748, 0.9354]], "relaxed_in": "r²SCAN", "starting_structure": "a calculated one from the Open Quantum Materials Database"}, "values": {"magnetic_order": "antiferromagnetic", "kind_of_order_is_decided_in_this_method": true, "net_moment_μB_per_formula_unit": 0.0, "site_moments_μB": {"Fe": [1.72, -1.72]}, "list_of_orders": [{"order": "the ground state's order (spins opposed in all of the Fe–Fe pairs at 3.82 Å, none of the other Fe–Fe pairs at 3.90 Å and none of the bridged Fe–Fe pairs at 3.90 Å)", "energy_meV_per_magnetic_atom": -67}, {"order": "spins opposed in half of the Fe–Fe pairs at 3.82 Å, none of the other Fe–Fe pairs at 3.90 Å and all of the bridged Fe–Fe pairs at 3.90 Å", "energy_meV_per_magnetic_atom": -63}, {"order": "spins opposed in all of the Fe–Fe pairs at 3.82 Å, all of the other Fe–Fe pairs at 3.90 Å and all of the bridged Fe–Fe pairs at 3.90 Å", "energy_meV_per_magnetic_atom": -54}, {"order": "parallel spins", "energy_meV_per_magnetic_atom": 0}]}, "ground_state": {"method": "r²SCAN", "program": "dft", "energy_above_hull_meV_per_atom": 41}, "notes_on_the_results": {"notes": ["By their coarse meshes of k-points, the list's energies can be several meV off.", "Another structure of this formula, one built by analogy in space group Amm2, lies 12 meV per atom below the crystal.", "Spins are opposed in all of the Fe–Fe pairs at 3.83 Å and in none at 3.90 Å. The spins form alternating (001) layers, 3.7 Å apart.", "This is the lowest state found from 17 collinear starts. The list's distances and energies, per Fe, are from rougher runs with fewer k-points, on the structure relaxed from parallel spins. With the two compared states relaxed and with the full k-points, this state lies 71 meV per Fe below parallel spins. The list leaves out further states, from −40 up."]}}